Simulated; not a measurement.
{"formula": "GaAlP2", "space_group": "I-42d", "property": "point defect", "of": {"defect": "P on Al's site"}, "method": {"name": "r²SCAN supercell at one k-point, searched from several starting structures in PBEsol, corrected for its size, and set against HSE06's band edges", "program": "VASP 6.6.1, with our DFT code for the band edges and the permittivity, and pydefect 0.10.1 for the correction", "known_error": "This sort of defect wasn't checked systematically, but donors' levels deeper than 0.1 eV were 0.4 eV from measured ones on average, and anion vacancies' 0.6 eV; formation energies were 0.5 eV off for Schottky and Frenkel pairs, nearly all in halides, and a like calculation of neutral oxygen vacancies was 0.8 eV off."}, "notes": ["Only the nearest neighbours are listed, so longer bonds may be left out.", "The remaining notes are on the crystal's structure and ground state.", "The gap in r²SCAN is typically 20 to 30% too narrow, by our tests."], "caution": "Some of these results are doubtful; see the notes after them.", "structure": {"cell": {"a": 5.465, "c": 10.935}, "sites": [["Ga", "4a", 0, 0, 0], ["Al", "4b", 0, 0, 0.5], ["P", "8d", 0.2496, 0.25, 0.125]], "relaxed_in": "r²SCAN", "starting_structure": "a calculated one from the Alexandria database"}, "values": {"host_band_gap_eV": 2.28, "stable_charges": [2, 1, 0, -1], "transition_levels": [{"charges": "+2/+1", "above_valence_band_eV": 1.1, "below_conduction_band_eV": 1.18}, {"charges": "+1/0", "above_valence_band_eV": 1.51, "below_conduction_band_eV": 0.77}, {"charges": "0/-1", "above_valence_band_eV": 2.05, "below_conduction_band_eV": 0.23}], "formation_energy_with_fermi_level_at_valence_band_top_eV": {"+2": -0.59, "+1": 0.52, "0": 2.03, "-1": 4.08, "-2": 6.6}, "formation_energy_with_fermi_level_in_mid_gap_eV": 1.66, "growth_for_these_energies": {"favours_the_defect": "most", "chemical_potentials_from_elements_at_0_K_eV": {"P": 0.0, "Al": -1.49}, "in_equilibrium_with": ["elemental P", "solid AlP from the Materials Project"]}, "opposite_growth": {"chemical_potentials_from_elements_at_0_K_eV": {"P": -1.05, "Al": -0.44}, "in_equilibrium_with": ["elemental Ga", "solid AlP from the Materials Project", "solid GaP from the Materials Project"], "adds_to_formation_energy_eV": 2.1}, "unpaired_electrons": {"+2": 0, "+1": 1, "0": 0, "-1": 1}, "capture_of_a_carrier": {"charge_before": 2, "captures": "electron", "zero_phonon_line_eV": 1.18, "relaxation_energy_eV": 0.25, "mean_phonon_energy_meV": 34, "huang_rhys_factor": 7.3, "classical_barrier_to_nonradiative_capture_eV": 0.9, "emission_peak_if_radiative_eV": 0.94, "emission_width_at_300_K_eV": 0.28}}, "ground_state": {"method": "r²SCAN", "program": "our DFT code", "energy_above_hull_meV_per_atom": 4, "magnetic_order": "none"}, "notes_on_the_results": {"notes": ["Charges from +2 to −2 were calculated, in a supercell of 48 atoms whose images lie 10.2 Å apart. There, at one mean-value k-point, away from Γ, VASP relaxed 21 defect structures with PBEsol, and then, with r²SCAN, the best at each charge that the defect held. A relaxation stops, often at its first step in the second functional, once it is predicted to gain under 4 meV more in the first or 8 meV in the second, and that gain is counted. One that runs out of steps may have up to 50 meV left. The size correction (after Kumagai and Oba) uses a static permittivity of 10.4.", "Aligned by the mean electrostatic potential, HSE06's valence-band top lies 0.29 eV below r²SCAN's, and its conduction-band bottom 0.08 eV above r²SCAN's, whose gap is 1.92 eV with the supercell's settings. Unless it is said below, a deep level stays put while those edges move, so its depth changes by that edge's shift.", "At a charge of +2, it has 4 P at 2.25 Å, where Al had 4 P at 2.37 Å. At a charge of +1, with one unpaired electron and 64% of the atoms' spin on three P, it has 4 P at 2.29 to 2.34 Å, where Al had 4 P at 2.37 Å. At a charge of 0, it has 4 P at 2.32 to 2.44 Å, where Al had 4 P at 2.37 Å. At a charge of −1, with one unpaired electron and 70% of the atoms' spin on three P, it has 3 P at 2.24 to 2.31 Å, where Al had 4 P at 2.37 Å (of which 1 P is now 3.34 Å away), and lies 1.1 Å off the site.", "These energies put the crystal 4 meV per atom above its competing phases of other formulas, which is within the functional's error, so it is taken as level with them, which narrows the chemical potentials' range or fixes them.", "At a charge of +2 the defect can capture an electron from the conduction-band bottom, which frees 1.18 eV. The atoms then move, by 1.5 amu^½ Å in mass-weighted distance, and give 0.25 eV to phonons, so the emission peaks at 0.94 eV. Of that relaxation, 0.05 eV is the correction for the cell's size, mostly for the ions' polarisation beyond it. The motion and its forces are only those within the cell. By the forces that set off that motion, the phonons' mean energy is 34 meV, and so the Huang–Rhys factor is 7.3. That makes the band 0.21 eV wide at half its height in the cold, and 0.28 eV at 300 K. The two states' parabolas cross 0.90 eV up, which is the classical barrier to capture without light. Any error in HSE06's gap passes into these energies. Stiff modes rule the phonons' mean energy, so the Huang–Rhys factor is a lower bound. In our tests in GaN, this method's emission peaks were 0.15 to 0.9 eV too low.", "With the Fermi level less than 0.29 eV above the valence-band top its energy is below zero, so it would form until it had pushed the Fermi level back.", "Another form of this crystal is 1 meV per atom lower, so this one may be unstable to a distortion that this supercell can't hold."]}, "run_times": {"this_property": ["Our DFT code, r²SCAN single point (8 atoms, 75 k-points): 6 s on 4 vCPUs (AMD EPYC).", "Our DFT code, HSE06 single point with band energies (8 atoms, 75 k-points, bands at 3 k-points): 28 s on 16 vCPUs (AMD EPYC).", "Our DFT code, r²SCAN single point with band energies (8 atoms, 147 k-points, bands at 4 k-points): 9 s on 4 vCPUs (AMD EPYC).", "Our DFT code, r²SCAN DFPT Γ-point phonons, permittivity and Born charges with their ground state (8 atoms, 5×5×5 k-mesh, further k-points of its own for the field's response): 27 s on 16 vCPUs (AMD EPYC).", "pydefect, finite-size charge corrections, 22 runs: 2 to 3 s each on 4 vCPUs (AMD EPYC), summing to 46 s.", "Its runs, timed or not, include those on the perfect crystal, and any on an element, but not those behind its hull of competing phases."]}}